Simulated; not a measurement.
{"formula": "BaMg2", "space_group": "P6_3/mmc", "property": "Raman spectrum", "method": {"name": "harmonic modes at Γ, from force constants by perturbation theory in r²SCAN", "program": "The DFT code, with our own scripts for the modes and their symmetries", "known_error": "In our tests on 8 metals, half of 23 measured Raman lines were met within 2.1%, but three were 13 to 15% off."}, "notes": ["The lines' areas aren't calculated.", "The k-points can move a metal's low modes far: in our tests a denser mesh raised one by half in one metal, and made a large imaginary one real in another."], "caution": "Some of these results are doubtful; see the notes after them.", "structure": {"cell": {"a": 6.679, "c": 10.549}, "sites": [["Ba", "4f", "1/3", "2/3", 0.0557], ["Mg", "2a", 0, 0, 0], ["Mg", "6h", 0.8402, 0.6804, 0.25]], "relaxed_in": "r²SCAN", "starting_structure": "a measured one from the Crystallography Open Database"}, "values": {"lines_allowed_by_symmetry": 7, "strongest_line_cm-1": null, "strongest_line_percent_of_area": null, "strongest_line_efficiency_1e-9_per_cm_per_sr": null, "total_efficiency_1e-9_per_cm_per_sr": null, "lines": [{"frequency_cm-1": 68, "symmetry": "E2g", "kinetic_energy_and_motion": "Ba 89%"}, {"frequency_cm-1": 74, "symmetry": "A1g", "kinetic_energy_and_motion": "Ba 100%"}, {"frequency_cm-1": 78, "symmetry": "E1g", "kinetic_energy_and_motion": "Ba 99%"}, {"frequency_cm-1": 115, "symmetry": "E2g", "kinetic_energy_and_motion": "Mg 92%"}, {"frequency_cm-1": 160, "symmetry": "E1g", "kinetic_energy_and_motion": "Mg 99%"}, {"frequency_cm-1": 163, "symmetry": "E2g", "kinetic_energy_and_motion": "Mg 97%"}, {"frequency_cm-1": 201, "symmetry": "A1g", "kinetic_energy_and_motion": "Mg 100%"}], "optical_modes_by_where_symmetry_allows_them": {"Raman": "2A1g + 2E1g + 3E2g", "infrared": "2A2u + 3E1u", "neither Raman nor infrared": "A2g + 2B1g + B1u + 3B2u + 3E2u"}}, "ground_state": {"method": "r²SCAN", "program": "dft", "energy_above_hull_meV_per_atom": 0, "magnetic_order": "none"}, "notes_on_the_results": {"notes": ["In r²SCAN the crystal has no gap, so any laser would be in resonance.", "A separate calculation of its harmonic spectrum, by frozen waves, found no imaginary mode at its own wavevectors.", "The remaining notes are on the crystal's structure and ground state.", "Learned potentials relaxed some other structures of this formula and put them higher, and DFT didn't calculate them, so one may still be lower."]}, "run_times": {"this_property": ["r²SCAN DFPT Γ-point phonons with their ground state (12 atoms, 320 k-points): 9.0 min on 16 vCPUs (AMD EPYC)."]}}